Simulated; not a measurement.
{"formula": "Ba6Pd3Au", "space_group": "P2_1/m", "property": "Mössbauer parameters", "of": {"nucleus": "197Au"}, "method": {"name": "r²SCAN", "program": "dft", "known_error": "Those of linear gold(I) were 11 to 38% too small, and those of square-planar gold(III) up to 1.9 mm/s off, most of all where the measured one is near zero."}, "notes": ["Spin–orbit coupling is left out, which can move the gradients at and beside Au. In our tests it moved some heavy elements' by next to nothing, and Bi's in Bi₂Se₃ by over half.", "The line was fitted to shifts from −1.47 to +2.45 mm/s, so one outside that range may be further off."], "structure": {"cell": {"a": 13.239, "b": 4.632, "c": 13.379, "beta": 109.65}, "sites": [["Ba", "2e", 0.0415, 0.25, 0.3938], ["Ba", "2e", 0.1054, 0.25, 0.9389], ["Ba", "2e", 0.3851, 0.25, 0.5407], ["Ba", "2e", 0.573, 0.25, 0.9048], ["Ba", "2e", 0.7114, 0.25, 0.246], ["Ba", "2e", 0.7683, 0.25, 0.736], ["Pd", "2e", 0.0609, 0.25, 0.165], ["Pd", "2e", 0.3427, 0.25, 0.9209], ["Pd", "2e", 0.7986, 0.25, 0.5031], ["Au", "2e", 0.4485, 0.25, 0.303]], "relaxed_in": "r²SCAN", "starting_structure": "a calculated one from the Alexandria database"}, "values": {"sites": {"Au": {"isomer_shift_mm_per_s": null, "quadrupole_splitting_mm_per_s": -0.77, "Vzz_1e21_V_per_m2": -7.23, "asymmetry": 0.06, "Vzz_axis": "at 82° to its shortest bond (to Ba)"}}}, "ground_state": {"method": "r²SCAN", "program": "dft", "energy_above_hull_meV_per_atom": 28, "magnetic_order": "none"}, "notes_on_the_results": {"notes": ["The parameters are for atoms at rest. Velocities are for the γ ray of 77.3 keV. The splitting has the sign of eQVzz, for the ground level's tabulated quadrupole moment Q of +547 mb (Stone, IAEA, INDC(NDS)-0833, 2021).", "At Au the isomer shift comes out as +7.28 mm/s.", "By Löwdin's projections in the DFT code, Au's d orbitals hold 9.74 electrons, and dxy + dx²−y² − (dxz + dyz)/2 − dz² is 0.00, with z along the axis of Vzz. These counts move charge from anions to cations, so they compare only between sites with like neighbours, and to about 0.03 electron. A positive imbalance makes Vzz more positive, but uneven p orbitals, which aren't counted, often outweigh it.", "The isomer shift is against a source in Pt, from the density at the nucleus by a straight line that is fitted to the measured shifts of 12 sites. It misses those by nearly a fifth of their range, so the shift isn't given as a value."]}, "run_times": {"this_property": ["r²SCAN single point with electric field gradients (20 atoms, 240 k-points): 76 s on 16 vCPUs (Intel Xeon).", "r²SCAN single point with electric field gradients on a coarser k-mesh as a check (20 atoms, 120 k-points): 3.1 min on 4 vCPUs (Intel Xeon).", "r²SCAN single point (20 atoms, 120 k-points): 99 s on 16 vCPUs (Intel Xeon).", "Together these used 59 vCPU-minutes."]}}